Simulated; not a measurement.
{"formula": "Ba2LaTaO6", "space_group": "P2_1/c", "property": "surface energy and band edges", "of": {"face": "(1 1 1)", "termination": "2 O, with 2 O at 0.30 Å and O at 1.15 Å beneath it as cut"}, "method": {"name": "r²SCAN on a slab, with HSE06 for the band edges that are marked so", "program": "dft", "known_error": "In our tests on ten faces, ionisation energies were on average 0.4 eV off in HSE06 and 0.8 in r²SCAN, and up to 1.1 and 1.7 too low (MgO), and seven faces' affinities 0.3 and 0.4 eV off on average, and up to 0.9 and 1.2; the surface energy is untested."}, "notes": ["The band edges are the crystal's own, and leave out the face's states in the gap.", "The cut parts a slightly buckled plane of atoms, and a face that ends in the whole plane can have very different values.", "The cut breaks 15.2 Ba–O (2.76 to 3.35 Å), 3.8 La–O (2.39 Å) and 3.8 Ta–O (2.00 Å) bonds per nm², besides 7.6 Ba–O (3.44 to 3.48 Å) contacts, for the two new faces together.", "The slab is bare and stoichiometric. A learned potential (PET-OMat) chose its cut and starting positions, from which r²SCAN relaxed it, with its middle held. A reconstruction may have been missed.", "The values leave out spin–orbit coupling.", "The remaining notes are on the crystal's structure and ground state.", "In a wide-gap oxide of Ti, V, Nb, Ta, Mo or W, the gap in r²SCAN is typically 0 to 15% below the measured edge of absorption, by our tests."], "values": {"surface_energy_J_per_m2": 0.92, "ionisation_energy_eV": 5.61, "electron_affinity_eV": 1.48, "ionisation_energy_hse06_eV": 6.28, "electron_affinity_hse06_eV": 1.17, "gap_at_face_eV": 3.96, "filled_surface_states_above_valence_top_eV": 0.17, "tensile_surface_stress_averaged_over_directions_N_per_m": 0.3, "outer_atoms_move_out_from_slab_middle_A": {"O": -0.45}}, "structure": {"cell": {"a": 6.165, "b": 6.097, "c": 10.537, "beta": 125.15}, "sites": [["Ba", "4e", 0.2585, 0.0067, 0.752], ["La", "2a", 0, 0, 0], ["Ta", "2d", 0.5, 0, 0.5], ["O", "4e", 0.2029, 0.0045, 0.2737], ["O", "4e", 0.3053, 0.7222, 0.0387], ["O", "4e", 0.3227, 0.2395, 0.5391]], "relaxed_in": "r²SCAN", "starting_structure": "a calculated one from the Materials Project", "slab": {"atoms": 120, "thickness_A": 18.4, "surface_cell": {"a": 8.67, "b": 12.17, "gamma": 90.1}}}, "ground_state": {"method": "r²SCAN", "program": "dft", "energy_above_hull_meV_per_atom": 0, "magnetic_order": "none"}, "run_times": {"this_property": ["The learned potential PET-OMat, first guess at the structure, which DFT may not use (20 atoms): 9 s on 4 vCPUs (AMD EPYC).", "The learned potential PET-OMat, screening and relaxations of candidate slabs, 3 runs (at most 128 atoms): from 85 s (1 face) to 8.2 min (14 faces) on 16 vCPUs, summing to 12 min.", "r²SCAN relaxation in a fixed cell, 6 runs (cell with vacuum): from 21 s (40 atoms, 6 k-points, 9 steps) to 1.8 min (120 atoms, 4 k-points, 10 steps) on 16 vCPUs (AMD EPYC), summing to 5.4 min.", "r²SCAN single point, 8 runs (cell with vacuum): from 15 s (40 atoms, 12 k-points) to 71 s (120 atoms, 6 k-points) on 16 vCPUs, summing to 4.7 min.", "r²SCAN single point, 5 runs: from 15 s (20 atoms, 48 k-points) to 25 s (40 atoms, 4 k-points, cell with vacuum) on 4 vCPUs (AMD EPYC), summing to 99 s.", "r²SCAN single point with band energies, 3 runs (cell with vacuum): from 72 s (60 atoms, 12 k-points, bands at 20 k-points) to 2.8 min (120 atoms, 6 k-points, bands at 17 k-points) on 16 vCPUs (AMD EPYC), summing to 6.0 min.", "r²SCAN single point with band energies, 2 runs (20 atoms, bands at 1 k-point): 9 s (18 k-points) and 12 s (24 k-points) on 4 vCPUs (AMD EPYC).", "HSE06 single point with band energies (20 atoms, 18 k-points, bands at 4 k-points): 34 s on 16 vCPUs (Intel Xeon).", "HSE06 single point, 3 runs (cell with vacuum): from 31 s (40 atoms, 4 k-points) to 88 s (80 atoms, 2 k-points) on 16 vCPUs (AMD EPYC), summing to 2.7 min.", "Together these used 8.5 vCPU-hours.", "These runs were for 3 cuts of its faces together."]}}